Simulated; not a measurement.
{"formula": "Sc4C2AsS", "space_group": "P-6m2", "property": "orbital make-up of the electronic states", "method": {"name": "r²SCAN, with Löwdin's projections of the states", "program": "our DFT code", "known_error": "In our tests on 61 crystals, our DFT code and VASP agreed within 0.05 eV on a centre and 1 point on a share nine times in ten, but another choice of orbitals often changes a share by 10 to 60% of itself, and typically moves a centre by 0.1 eV, or by 0.3 for an early metal's d and 0.7 for a metal's p."}, "notes": ["Our DFT code projects the states on free atoms' orbitals, made orthogonal by Löwdin's method, and our own script averages over energy, so counts and shares are approximate.", "A shell's centre is the mean energy of the middle 80% of its filled states, over all its element's atoms, and its marks are the means around their 10% and 90% points. Its count includes its share of the bonds, so a formally empty shell has one too.", "Energies are from the Fermi level, and states are counted down to −17 eV. A shell may have gaps between its marks, so its centre is a mean and needn't be a level. Weight in a distant band can pull a mark far out, and the centre too.", "Densities of states are of both spins, and are converged to about 5%, except beside narrow peaks and in dips. Those at the Fermi level are averaged over about 0.1 eV, so beside a steep edge they take in its tail.", "The rest of the states lies in shells that aren't named, such as most elements' outer s, or in no orbital, as between the atoms. Most metals' empty p shells aren't projected on, so their neighbours' counts and shares take in part of that weight.", "The d shell of Sc is wide enough to take in part of the neighbours' states, so its weight in the filled states and at the Fermi level can be too high."], "structure": {"cell": {"a": 3.419, "c": 12.506}, "sites": [["Sc", "2g", 0, 0, 0.3589], ["Sc", "2h", "1/3", "2/3", 0.163], ["C", "2i", "2/3", "1/3", 0.2604], ["As", "1a", 0, 0, 0], ["S", "1d", "1/3", "2/3", 0.5]], "relaxed_in": "r²SCAN", "starting_structure": "a calculated one from the Open Quantum Materials Database"}, "values": {"filled_shells": {"Sc 3d": {"electrons_per_atom": 1.7, "centre_eV": null, "lower_mark_eV": null, "upper_mark_eV": -1.0}, "C 2p": {"electrons_per_atom": 3.5, "centre_eV": -1.64, "lower_mark_eV": -3.0, "upper_mark_eV": -1.0}, "As 4s": {"electrons_per_atom": 1.7, "centre_eV": -10.56, "lower_mark_eV": -11.7, "upper_mark_eV": -8.3}, "As 4p": {"electrons_per_atom": 3.8, "centre_eV": -2.53, "lower_mark_eV": -4.2, "upper_mark_eV": -0.7}, "S 3p": {"electrons_per_atom": 4.8, "centre_eV": -3.78, "lower_mark_eV": -5.2, "upper_mark_eV": -2.0}}, "states_at_the_fermi_level_per_eV_per_atom": 0.12, "mean_states_per_eV_per_atom_in_ranges_from_the_fermi_level": {"−1.5 to 0 eV": 0.65, "−0.3 to 0 eV": 0.11, "0 to 0.3 eV": 0.13, "0 to 1.5 eV": 0.29}, "shares_at_the_fermi_level_percent": {"As 4p": 52, "Sc 3d": 39, "C 2p": 5, "As 4s": 1, "the rest": 3}, "states_at_the_fermi_level_per_eV_per_atom_of_its_element": {"Sc 3d": 0.091, "C 2p": 0.024, "As 4s": 0.007, "As 4p": 0.49, "S 3p": 0.002}}, "ground_state": {"method": "r²SCAN", "program": "our DFT code", "energy_above_hull_meV_per_atom": 64, "magnetic_order": "none"}, "notes_on_the_results": {"notes": ["Part of Sc 3d lies far down, among the s bands, which pull its lower mark down to −8.2 eV, and can pull its centre too, which comes out at −2.51 eV, so neither is given as a value.", "Within 1.5 eV of the Fermi level the density of states, per eV and atom and averaged over about 0.1 eV, is highest (1.54) at −1.15 eV. It stays above half of that from −1.58 to −0.98 eV, which reaches beyond those 1.5 eV. Within 1.5 eV of the Fermi level it is lowest (0.10) at −0.30 eV."]}, "run_times": {"this_property": ["Our DFT code, r²SCAN single point with density of states (8 atoms, 432 k-points, 2,904-point k-mesh for the density of states): 50 s on 4 vCPUs (AMD EPYC)."]}}